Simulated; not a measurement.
{"formula": "Cs2La2PaSe6", "space_group": "C2/m", "property": "effective masses", "method": {"name": "r²SCAN+rVV10 without spin–orbit coupling or phonons, as the bare bands' conductivity masses, averaged over each edge's carriers at 300 K", "program": "The DFT code and BoltzTraP2 26.3.1"}, "notes": ["A carrier's mass is the harmonic mean over directions.", "The distance to the next band is the least at one k-point, among the states within 0.1 eV of the edge.", "A density-of-states mass is that of one band with both spins which would hold as many carriers.", "The moments are held in their order, which a real crystal may have lost at 300 K. Another order, even of nearly the same energy, can halve or double a heavy mass.", "Values are capped at 50 mₑ. A heavier mass is only rough, and the interpolation's noise can make it far too light.", "In reality an actinide's 5f bands are much changed by spin–orbit coupling and by correlation, which are left out, so the figures for any edge that is made of them are only a rough guide.", "Coordinates of k are in the reciprocal axes of the conventional cell.", "The remaining notes are on the crystal's structure and ground state.", "Few compounds of Pa have been made, so a missing competing phase is likelier than usual.", "A partly filled 5f shell has several states in r²SCAN, and a calculation can end in one that is up to 0.1 eV per atom above the lowest, with another gap and another ranking of the magnetic orders.", "r²SCAN puts the filled 5f levels of protactinium too high and the empty ones too low, so the real gap may be much wider than r²SCAN's.", "With spin–orbit coupling a gap in r²SCAN+rVV10 is usually too narrow, so it needn't be nearer the real one than the gap without.", "r²SCAN+rVV10 can choose the wrong magnetic order, or give one to a crystal that really has none."], "caution": "Some of these results are doubtful; see the notes after them.", "structure": {"cell": {"a": 7.567, "b": 13.028, "c": 8.811, "beta": 106.94}, "sites": [["Cs", "4g", 0, 0.1705, 0], ["La", "4h", 0, 0.3339, 0.5], ["Pa", "2c", 0, 0, 0.5], ["Se", "4i", 0.2537, 0, 0.3126], ["Se", "8j", 0.2231, 0.1601, 0.6873]], "relaxed_in": "r²SCAN+rVV10", "starting_structure": "a calculated one from the Alexandria database"}, "values": {"electron_mass_mₑ": 3.8, "electron_masses_by_direction_mₑ": {"along b": 2.9, "at 6° from a": 2.9, "at 6° from the normal to the ab plane": 10}, "electron_density_of_states_mass_mₑ": 5.3, "effective_density_of_conduction_states_at_300_K_per_cm3": 3.1e+20, "conduction_bottom_at": "zone-boundary point k = (0.5, 0.5, −0.5)", "distance_to_the_next_conduction_band_of_its_spin_eV": 0.0, "distance_to_the_conduction_bottom_of_the_other_spin_eV": 0.08, "hole_mass_mₑ": "over 50", "hole_masses_by_direction_mₑ": {"along a": "over 50", "along b": "over 50", "normal to the ab plane": "over 50"}, "hole_density_of_states_mass_mₑ": 13, "effective_density_of_valence_states_at_300_K_per_cm3": 1.2e+21, "valence_top_at": "Γ", "distance_to_the_next_valence_band_of_its_spin_eV": 1.79, "distance_to_the_valence_top_of_the_other_spin_eV": 1.82}, "ground_state": {"method": "r²SCAN+rVV10", "program": "dft", "energy_above_hull_meV_per_atom": 23, "magnetic_order": "ferromagnetic", "kind_of_order_is_decided_in_this_method": false}, "notes_on_the_results": {"notes": ["Holes, whose edge lies at Γ: 80 mₑ along a, 130 along b and 1800 normal to the ab plane, with a harmonic mean of 140. Their density-of-states mass, that of one band with both spins which would hold as many carriers as all their valleys do, is 12.9 mₑ. At the edge's own wavevector, the next band of its spin lies 1.97 eV lower. Among the states within 0.1 eV of the edge, that vertical distance falls to about 1.79 eV. The other spin's edge lies about 1.82 eV lower.", "HSE06 puts the conduction bottom at zone-boundary point k = (0, 1, 0), so the electrons' masses may differ from these.", "HSE06 puts the valence top at zone-boundary point k = (0, 1, 0), so the holes' masses may differ from these.", "The gap of these bands, 0.85 eV, is well under HSE06's, 2.17, so their edges may be other states than the real ones, or have other shapes.", "The remaining notes are on the crystal's structure and ground state.", "The ground state's moments on protactinium are the spins alone, without the orbital moments that spin–orbit coupling brings. The real moments on protactinium, and their order, may be quite different, or they may vanish.", "The magnetic order is undecided, since the lowest states are too close to rank with confidence. The spins lie 7.5 Å or more apart and hardly couple, so they would be paramagnetic at all but the lowest temperatures."], "on_the_method": {"known_error": "We have no test on magnets or on bands as narrow as its electrons' and holes', whose masses depend strongly on the functional, and whose real carriers often hop as small polarons."}}, "run_times": {"this_property": ["r²SCAN+rVV10 single point with band energies, 5 runs (11 atoms, 100 k-points, spin-polarised): from 29 s (bands at 55 k-points) to 68 s (bands at 320 k-points) on 16 vCPUs (AMD EPYC), summing to 4.3 min.", "BoltzTraP2, band interpolation and Boltzmann transport (11 atoms, 10 bands, 568 irreducible k-points): 9 s on 4 vCPUs (AMD EPYC).", "Together these used 70 vCPU-minutes."]}}